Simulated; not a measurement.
{"formula": "NaAgBe2F6", "space_group": "C2/c", "property": "relaxed structure and formation energy", "method": {"name": "r²SCAN", "program": "dft", "known_error": "On oxides and halides in our tests, it missed measured formation enthalpies by 0.07 eV per atom and volumes by 1% on average. Its competing phases and elements may have used any of our builds. Put on one zero, their energies agreed within 0.13 meV per atom in nine of ten, but about one magnetic run in fifty ended in another state."}, "notes": ["A learned potential took the relaxation's first steps, and DFT finished it. No distortion of lower symmetry was looked for, except any that an order of spins or orbitals brings, so the crystal may be unstable against one.", "The hull is built from a list of measured and predicted phases of these elements, in the same method. Most of those were relaxed by a learned potential and then loosely by DFT, which in a few left the potential's cell as it was.", "In our tests the cohesive energies of 22 transition metals missed by 0.4 eV per atom on average, and a compound carries its elements' errors in proportion.", "A label such as F1 counts that element's sites, in the structure's order.", "The formation energy is relative to bcc Na, fcc Ag, hcp Be and F₂ molecules.", "Our list of phases has no other structure of this formula, so none was compared.", "r²SCAN puts Cu's and Ag's filled d levels too high, so such a compound's gap is typically 1 to 2 eV too narrow, and can close."], "structure": {"cell": {"a": 9.844, "b": 9.531, "c": 5.083, "beta": 102.51}, "sites": [["Na", "4e", 0, 0.1012, 0.25], ["Ag", "4e", 0, 0.6929, 0.25], ["Be", "8f", 0.2125, 0.4148, 0.2627], ["F", "8f", 0.13, 0.0857, 0.6705], ["F", "8f", 0.1433, 0.2746, 0.1888], ["F", "8f", 0.1574, 0.4815, 0.5102]], "relaxed_in": "r²SCAN", "before_relaxation": {"source": "a calculated one from the Alexandria database", "space_group": "C2/c", "cell": {"a": 10.084, "b": 9.778, "c": 5.188, "beta": 103.32}, "sites": [["Na", "4e", 0, 0.1029, 0.25], ["Ag", "4e", 0, 0.6948, 0.25], ["Be", "8f", 0.2129, 0.4168, 0.2608], ["F", "8f", 0.1312, 0.0854, 0.6694], ["F", "8f", 0.1414, 0.2797, 0.1854], ["F", "8f", 0.1605, 0.4819, 0.5074]]}}, "values": {"formation_energy_eV_per_atom": -2.951, "energy_above_hull_meV_per_atom": 2, "cohesive_energy_eV_per_atom": 4.63, "band_gap_eV": 3.73, "gap_is_direct": true, "least_direct_gap_eV": 3.73, "density_g_per_cm3": 3.75, "volume_Å3_per_atom": 11.64, "magnetic_order": "none", "dimensions_of_bonding": 3, "is_polar": false, "nearest_neighbours_Å": {"Be–F": 1.51, "Na–F": 2.24, "Ag–F": 2.39}, "neighbours": {"Na": "6 F (2 at 2.24, 2 at 2.25 and 2 at 2.28 Å) [NaF₆ octahedron, angles 77 to 99°]", "Ag": "8 F at 2.39 to 2.73 Å", "Be": "4 F (2 at 1.51, 1 at 1.60 and 1 at 1.62 Å) [BeF₄ tetrahedron, angles 106 to 116°]", "F1": "1 Be at 1.51 Å, 2 Na at 2.25 and 2.28 Å and 1 Ag at 2.54 Å", "F2": "1 Be at 1.51 Å, 1 Na at 2.24 Å and 1 Ag at 2.39 Å", "F3": "2 Be at 1.60 and 1.62 Å (139° apart) and 2 Ag at 2.71 and 2.73 Å"}, "shortest_distances_of_other_pairs_Å": {"Be–Be": 3.02, "Ag–Be": 3.14, "Na–Na": 3.19, "Na–Ag": 3.21, "Na–Be": 3.34}, "lowest_mixture_of_other_formulas": [{"formula": "NaBeF3", "space_group": "C2/c", "share_of_atoms": 0.5, "formation_energy_eV_per_atom": -3.33, "structure_is_by_analogy": true}, {"formula": "Ag2BeF4", "space_group": "Pnma", "share_of_atoms": 0.35, "formation_energy_eV_per_atom": -2.177, "structure_is_by_analogy": true}, {"formula": "BeF2", "space_group": "P3_121", "share_of_atoms": 0.15, "formation_energy_eV_per_atom": -3.503, "structure_is_from": "the Materials Project"}], "energy_above_that_mixture_meV_per_atom": 2}, "notes_on_the_results": {"notes": ["Through its 6 F, Na shares edges with 2 Na and 3 Ag, and corners with 6 Be. Through its 8 F, Ag shares edges with 3 Na, 2 Ag and 4 Be, and corners with 4 Be. Through its 4 F, Be shares edges with 2 Ag, and corners with 3 Na, 2 Ag and 2 Be (Be–F–Be 139°).", "No moments survive from a start with parallel spins.", "The band gap is direct, at Γ."]}, "run_times": {"relaxation_and_ground_state": ["The learned potential PET-MAD, first guess at the structure, which DFT may not use (20 atoms): 8 s on 4 vCPUs (AMD EPYC).", "r²SCAN single point (20 atoms, 40 k-points, spin-polarised): 18 s on 4 vCPUs (Intel Xeon).", "r²SCAN single point (20 atoms, 180 k-points): 9 s on 16 vCPUs (Intel Xeon).", "r²SCAN relaxation (20 atoms, 40 k-points, 5 steps): 11 s on 16 vCPUs (Intel Xeon).", "r²SCAN single point with band energies (20 atoms, 40 k-points, bands at 97 k-points): 15 s on 16 vCPUs (Intel Xeon).", "r²SCAN single point with band energies (20 atoms, 40 k-points, bands at 14 k-points): 18 s on 4 vCPUs (Intel Xeon).", "Together these used 12 vCPU-minutes."]}}